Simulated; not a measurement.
{"what": "the F 1s, Si 2p, Al 2p and O 1s XPS lines at a defect", "defect": "a vacancy of O", "passivant": "F", "place": "0.6 Å into the amorphous Al₂O₃ from interface 1, amorphous Al₂O₃ under amorphous SiO₂", "stack": "amorphous Al₂O₃ on amorphous SiO₂", "series": ["XPS lines: the passivants of one O vacancy (at O128, a vacancy of O) in a stack of amorphous Al₂O₃ on amorphous SiO₂, by the passivant"], "model": "The clean cell has 235 atoms and is 11.0 × 11.0 Å in the plane. It repeats 11 Å of amorphous Al₂O₃ and 13 Å of amorphous SiO₂, with no vacuum. The periodic stack has 11 Å of amorphous Al₂O₃ and 13 Å of amorphous SiO₂, with two abrupt interfaces and no hydrogen. Both glasses were melted and quenched together, with walls to keep their cations from mixing, on the learned potential NEP89, and then annealed on the learned potential PET-MAD, while a restraint kept the layers from polarising along the normal. This one was chosen from 8 that r²SCAN relaxed, by their energies, gaps, built-in fields and odd coordinations. r²SCAN aged it by keeping whichever of 140 local disturbances lowered it, and relaxed its atoms and its period at a fixed area. It is one model of many possible local structures.", "method": "XPS binding energies by ΔSCF in VASP 6.6.1, with plane waves to 420 eV and PAW potentials, in the screened hybrid HSE06, the meta-GGA r²SCAN and the GGA PBEsol, each self-consistent. A binding energy is the total energy with one core electron taken from one atom, less the ground state's, with the atoms held. The valence electrons relax about the hole. The hole is spherical and has no spin, and the other core electrons are frozen, so there are no multiplets, spin–orbit splittings, satellites or widths. The structures were relaxed beforehand in our DFT code's HSE06. The runs have the one k-point (¼, ¼, ¼). The electron leaves the cell, and the hole's periodic images are removed by this study's own solution of Komsa and Pasquarello's model, with the layers' calculated optical permittivities. That leaves a lone hole at its nearest interface, with the thick layer on each side going on for ever, and with any layer of under 8.5 Å between them as it is. No layer has free carriers. The defect has the lowest form that a search found near its site, from starts that were built by rule or proposed by learned potentials. It's named as it was built, and its bonds show what it became. Only a few of the added and near atoms have a hole. Most near ones were picked for a bond to an added atom or for the largest change of their potential in our DFT code, so they aren't typical. Each charge has the spin that a search for lower electronic states found in our DFT code, and keeps it with the hole. Of the charges that stayed at the defect, those given are up to three that HSE06 has lowest as the Fermi level crosses the gap of amorphous Al₂O₃, with the one at its top, and the neutral one of a bare O vacancy. None under −4 was tried, and those over +4 only for some impurities and added protons. The defect's own images are removed by that model too, with static permittivities, and its cell is lined up with the clean stack at the far atoms. The PAW files are Al_GW, F, O and Si_GW. VASP's warning from BRMIX comes once, as a charged cell's run starts from neutral atoms' densities, and is harmless there. Where mixing didn't settle, a run went on by direct minimisation, and any error from FEXCP is that first try's.", "known_errors": "Against measurements, this study's HSE06 values (r²SCAN's at metals) were off on average by 0.32 eV (28.4%) in 55 shifts of atoms at interfaces or defects (with the right sign in 50 of the 51 of 0.3 eV or more), 0.33 eV (12.1%) in 16 shifts between layers (with the right sign in 16 of the 16 of 0.3 eV or more) and 0.42 eV (42% of a typical shift of 1 eV) in 38 lines counted from another element's or from a metal's Fermi level. Our marks are 25% with nine right signs in ten for each of the first two groups, and 0.5 eV for the third. By those, the first misses. Without GeO₂'s values, whose miss led us to change Ge's PAW file, the first group was 0.29 eV (26.6%) off, and the first misses. 49 more measured values have no calculated one. A measured peak's assignment to a bonding is itself often inferred, and some were measured on another shell, as Ga's and Ge's 3d. Of the shifts in the first two groups, Si's 36 were 0.20 eV (10.8%) off; O's 12 were 0.50 eV (32.1%) off. As a test of the frozen core, HSE06's shifts between gas molecules were set against all-electron ΔSCF in PySCF: F 1s was, on average over 9 shifts, 0.05 eV (3%) off, mostly too large; Si 2p was, on average over 5 shifts, 0.26 eV (12%) too large; Al 2p was, on average over 2 shifts, 0.15 eV (12%) off; O 1s was, on average over 15 shifts, 0.02 eV (1%) off. In r²SCAN, a cell of twice the area moved six shifts in three clean stacks by up to 0.04 eV (4% of a shift of 1 eV), and a 4 × 4 mesh of k-points by up to 0.01. A shift between two layers includes this model's interface dipole. Its error can only be judged from the band offsets, which have the functional's own error too. Over this study's defects the size checks average 0.02, 0.03 and 0.07 eV at charges 0, ±1 and ±2 (about 9, 3 and 6% of the initial-state changes), though far-reaching forms have none. At ±3 and ±4, where few have one, the correction for the defect's images averages 0.4 eV (25%). No higher charge has one, so those are the least sure. ", "notes": ["With the defect in charge +1, 13 bonds beyond the defect's own atoms have formed or broken, so the changes include a rearrangement of the stack; the far atoms' levels scatter by up to 0.21 eV about the model of its charge (21% of a shift of 1 eV), so the correction and line-up that all its values share are less sure.", "With the defect in charge −1, F236 lies 1.6 Å from the site of O128, on which it was put."], "conventions": "A shift is positive where the binding energy is higher, and counts from a layer's mean line in the clean stack: Si 2p from that of the amorphous SiO₂ and Al 2p and O 1s from that of the amorphous Al₂O₃. A mean line is that of the layer's regular inner atoms, with their mean initial state and the mean screening of up to three of them. A shift's initial-state part is that of the core's Kohn–Sham level in the ground state, and its final-state part is the rest, which comes from how the hole is screened. Each binding energy is calculated as a difference from the same line in a gas, and put on an absolute scale by the measured F 1s at 694.23 eV in HF (as given in Huang, J. Chem. Theory Comput., 20, 7990, 2024), Si 2p at 107.3 eV in SiH₄ (as given in Ozaki, arXiv:1607.05544, 2016), Al 2p at 79.33 eV in Al(C₅H₇O₂)₃ (as given in Schaaf, Lawrence Berkeley Laboratory preprint LBL-4176, 1975, on an old scale that is probably about 0.2 eV low) and O 1s at 539.9 eV in H₂O (as given in Huang, J. Chem. Theory Comput., 20, 7990, 2024). A shift uses no measured value. The valence edge of amorphous Al₂O₃ is its bulk's, at the layer's middle in the clean stack, in each functional's own bands, and a crystal's includes spin–orbit coupling. Its distance from this cell's last filled level is our DFT code's, with r²SCAN's for PBEsol. A measurement from the Fermi level is higher by that level's height over the edge. An IAO charge is an atom's charge in our DFT code's intrinsic atomic orbitals, in HSE06, without the hole. Atoms keep their numbers in the clean stack. A depth counts from the plane that divides two layers, which an interface's own atoms can lie on either side of. Interface 1 is amorphous Al₂O₃ under amorphous SiO₂. Interface 2 is amorphous Al₂O₃ over amorphous SiO₂. Added atoms follow the last. A change is an atom's binding energy with the defect, less its own in the clean stack. Places in Å count from the defect's centre, with z across the layers.", "mean_lines_of_the_clean_stack": [{"line": "Al 2p", "layer": "amorphous Al₂O₃", "inner_atoms": 24, "of_which_a_hole_counts_in_the_mean": 3, "shift_eV": "the zero", "Al 2p binding energy from the valence edge of amorphous Al₂O₃, eV": {"HSE06": 72.06, "r²SCAN": 72.88, "PBEsol": 73.17}, "standard_deviation_of_their_initial_state_shifts_in_PBEsol_eV": 0.43, "slope_of_the_layer's_initial_state_shifts_along_z_in_PBEsol_eV_per_nm": -0.09, "part of the line that is screening by the other layers, in the continuum model, eV": 0.03}, {"line": "O 1s", "layer": "amorphous Al₂O₃", "inner_atoms": 36, "of_which_a_hole_counts_in_the_mean": 3, "shift_eV": "the zero", "O 1s binding energy from the valence edge of amorphous Al₂O₃, eV": {"HSE06": 528.57, "r²SCAN": 529.46, "PBEsol": 529.8}, "standard_deviation_of_their_initial_state_shifts_in_PBEsol_eV": 0.51, "slope_of_the_layer's_initial_state_shifts_along_z_in_PBEsol_eV_per_nm": -0.09, "part of the line that is screening by the other layers, in the continuum model, eV": 0.03}, {"line": "Si 2p", "layer": "amorphous SiO₂", "inner_atoms": 17, "of_which_a_hole_counts_in_the_mean": 3, "shift_eV": "the zero", "Si 2p binding energy from the valence edge of amorphous Al₂O₃, eV": {"HSE06": 100.19, "r²SCAN": 101.01, "PBEsol": 101.13}, "standard_deviation_of_their_initial_state_shifts_in_PBEsol_eV": 0.2, "slope_of_the_layer's_initial_state_shifts_along_z_in_PBEsol_eV_per_nm": -0.02, "part of the line that is screening by the other layers, in the continuum model, eV": -0.04}, {"line": "O 1s", "layer": "amorphous SiO₂", "inner_atoms": 33, "of_which_a_hole_counts_in_the_mean": 3, "shift_eV": {"HSE06": 0.68, "r²SCAN": 0.68, "PBEsol": 0.68}, "O 1s binding energy from the valence edge of amorphous Al₂O₃, eV": {"HSE06": 529.25, "r²SCAN": 530.14, "PBEsol": 530.48}, "standard_deviation_of_their_initial_state_shifts_in_PBEsol_eV": 0.16, "slope_of_the_layer's_initial_state_shifts_along_z_in_PBEsol_eV_per_nm": -0.02, "part of the line that is screening by the other layers, in the continuum model, eV": -0.04}], "the_same_atoms_in_the_clean_stack": [{"atom": "Si132", "place": "0.2 Å into the amorphous Al₂O₃ from interface 1", "bonds_angstrom": {"O128": 1.593, "O110": 1.605, "O65": 1.614, "O208": 1.682}, "iao_charge": 1.76, "Si 2p shift, eV": {"HSE06": -0.82, "r²SCAN": -0.82, "PBEsol": -0.81}, "parts_of_PBEsol's_shift_eV": {"initial_state": -0.62, "final_state": -0.19}}, {"atom": "Al38", "place": "2.2 Å into the amorphous Al₂O₃ from interface 1", "bonds_angstrom": {"O128": 1.718, "O96": 1.751, "O98": 1.751, "O70": 1.756}, "iao_charge": 1.34, "Al 2p shift, eV": {"HSE06": -0.7, "r²SCAN": -0.69, "PBEsol": -0.65}, "parts_of_PBEsol's_shift_eV": {"initial_state": -0.78, "final_state": 0.13}}, {"atom": "O208", "place": "1.2 Å into the amorphous Al₂O₃ from interface 1", "bonds_angstrom": {"Si132": 1.682, "Al50": 1.871, "Al49": 1.888}, "bond_angles_degrees": [119, 119, 122], "iao_charge": -0.87, "O 1s shift, eV": {"HSE06": 0.5, "r²SCAN": 0.49, "PBEsol": 0.47}, "parts_of_PBEsol's_shift_eV": {"initial_state": 0.33, "final_state": 0.14}}], "with_the_defect": [{"charge": "+1", "net_spin_moment_mu_B": 0, "Fermi levels at which our DFT code's HSE06 has it lowest of the charges that stayed at the defect, in eV over the valence edge of amorphous Al₂O₃ where that layer comes nearest, in a gap of 5.44 eV": [0.0], "place": "0.3 Å into the amorphous Al₂O₃ from interface 1", "new_bonds_angstrom": {"Al3–O74": 2.02, "Al13–O178": 1.87, "Al15–O189": 2.0, "Al19–O106": 2.05, "Al32–O177": 2.18, "Al36–O96": 2.25, "Al37–O190": 2.11, "Al38–O224": 1.91, "Al38–F236": 2.02, "Al46–O92": 1.95, "Si132–F236": 1.63}, "broken_bonds_angstrom": {"Al4–O224": 2.9, "Al8–O178": 3.36, "Al37–O197": 3.27, "Al47–O116": 3.04}, "atoms_with_a_hole": [{"atom": "F236", "which": "added", "place": "0.3 Å into the amorphous Al₂O₃ from interface 1", "bonds_angstrom": {"Si132": 1.626, "Al38": 2.021}, "bond_angles_degrees": [121], "iao_charge": -0.46, "F 1s binding energy from the valence edge of amorphous Al₂O₃, eV": {"HSE06": 685.58, "r²SCAN": 686.53, "PBEsol": 686.66}}, {"atom": "Si132", "which": "bonded to the added F", "place": "0.1 Å into the amorphous Al₂O₃ from interface 1", "bonds_angstrom": {"O110": 1.571, "O65": 1.589, "F236": 1.626, "O208": 1.634}, "iao_charge": 1.84, "Si 2p shift, eV": {"HSE06": 1.26, "r²SCAN": 1.24, "PBEsol": 1.15}, "parts_of_PBEsol's_shift_eV": {"initial_state": 1.25, "final_state": -0.1}, "change_eV": {"HSE06": 2.08, "r²SCAN": 2.06, "PBEsol": 1.97}, "parts_of_PBEsol's_change_eV": {"initial_state": 1.87, "final_state": 0.1}}, {"atom": "Al38", "which": "bonded to the added F", "place": "2.0 Å into the amorphous Al₂O₃ from interface 1", "bonds_angstrom": {"O98": 1.757, "O70": 1.791, "O96": 1.853, "O224": 1.909, "F236": 2.021}, "iao_charge": 1.35, "Al 2p shift, eV": {"HSE06": 1.0, "r²SCAN": 0.99, "PBEsol": 0.93}, "parts_of_PBEsol's_shift_eV": {"initial_state": 0.85, "final_state": 0.08}, "change_eV": {"HSE06": 1.69, "r²SCAN": 1.68, "PBEsol": 1.57}, "parts_of_PBEsol's_change_eV": {"initial_state": 1.63, "final_state": -0.06}}, {"atom": "O208", "which": "2.5 Å from the defect's centre", "place": "1.1 Å into the amorphous Al₂O₃ from interface 1", "bonds_angstrom": {"Si132": 1.634, "Al49": 1.874, "Al50": 1.882}, "bond_angles_degrees": [115, 119, 126], "iao_charge": -0.87, "O 1s shift, eV": {"HSE06": 1.96, "r²SCAN": 1.94, "PBEsol": 1.85}, "parts_of_PBEsol's_shift_eV": {"initial_state": 1.59, "final_state": 0.26}, "change_eV": {"HSE06": 1.45, "r²SCAN": 1.45, "PBEsol": 1.38}, "parts_of_PBEsol's_change_eV": {"initial_state": 1.26, "final_state": 0.12}}], "near_atoms_angstrom": {"F236": [0.0, 0.0, 0.0], "Si132": [0.14, 1.61, 0.2], "Al38": [-0.73, -0.77, -1.72], "O224": [-0.95, -2.24, -0.52], "O208": [1.4, 1.9, -0.8], "O110": [-1.2, 2.26, -0.28], "O65": [0.51, 1.84, 1.73], "O70": [0.57, 0.08, -2.62], "O98": [-2.15, 0.26, -1.59], "O80": [-0.71, -1.62, 2.05], "Si162": [-0.15, -2.59, 0.89], "O57": [1.34, -2.52, 0.33], "Al6": [-2.85, 1.66, -0.6], "Al49": [0.95, 2.02, -2.62], "O96": [-1.1, -2.07, -2.98], "Si131": [-2.26, -1.64, 2.6], "Al50": [3.18, 2.17, -0.28]}, "PBEsol's initial-state changes of the near atoms' lines, with no hole, eV": {"Si132 2p": 1.87, "Al38 2p": 1.63, "O224 1s": 0.67, "O208 1s": 1.26, "O110 1s": 1.26, "O65 1s": 1.17, "O70 1s": 0.42, "O98 1s": 0.6, "O80 1s": 0.67, "Si162 2p": 0.67, "O57 1s": 0.42, "Al6 2p": 0.85, "Al49 2p": 0.44, "O96 1s": 0.19, "Si131 2p": 0.75, "Al50 2p": 0.99}}, {"charge": "−1", "net_spin_moment_mu_B": 0, "place": "1.1 Å into the amorphous Al₂O₃ from interface 1", "new_bonds_angstrom": {"Al13–F236": 1.8, "Al36–O96": 2.03, "Al38–F236": 1.73}, "atoms_with_a_hole": [{"atom": "F236", "which": "added", "place": "1.1 Å into the amorphous Al₂O₃ from interface 1", "bonds_angstrom": {"Al38": 1.735, "Al13": 1.796}, "bond_angles_degrees": [105], "iao_charge": -0.5, "F 1s binding energy from the valence edge of amorphous Al₂O₃, eV": {"HSE06": 682.92, "r²SCAN": 683.9, "PBEsol": 684.15}}, {"atom": "Si132", "which": "3.1 Å from the defect's centre", "place": "0.4 Å into the amorphous Al₂O₃ from interface 1", "bonds_angstrom": {"O110": 1.637, "O65": 1.661, "O208": 1.722, "Al38": 2.403}, "iao_charge": 1.18, "Si 2p shift, eV": {"HSE06": -2.67, "r²SCAN": -2.71, "PBEsol": -2.5}, "parts_of_PBEsol's_shift_eV": {"initial_state": -1.9, "final_state": -0.6}, "change_eV": {"HSE06": -1.85, "r²SCAN": -1.89, "PBEsol": -1.69}, "parts_of_PBEsol's_change_eV": {"initial_state": -1.28, "final_state": -0.41}}, {"atom": "Al38", "which": "bonded to the added F", "place": "2.2 Å into the amorphous Al₂O₃ from interface 1", "bonds_angstrom": {"F236": 1.735, "O98": 1.759, "O70": 1.774, "O96": 2.093, "Si132": 2.403}, "iao_charge": 1.06, "Al 2p shift, eV": {"HSE06": -1.33, "r²SCAN": -1.35, "PBEsol": -1.26}, "parts_of_PBEsol's_shift_eV": {"initial_state": -1.03, "final_state": -0.23}, "change_eV": {"HSE06": -0.63, "r²SCAN": -0.65, "PBEsol": -0.61}, "parts_of_PBEsol's_change_eV": {"initial_state": -0.25, "final_state": -0.36}}, {"atom": "O208", "which": "4.2 Å from the defect's centre", "place": "1.3 Å into the amorphous Al₂O₃ from interface 1", "bonds_angstrom": {"Si132": 1.722, "Al49": 1.827, "Al50": 1.851}, "bond_angles_degrees": [115, 121, 121], "iao_charge": -0.88, "O 1s shift, eV": {"HSE06": -0.5, "r²SCAN": -0.49, "PBEsol": -0.45}, "parts_of_PBEsol's_shift_eV": {"initial_state": -0.43, "final_state": -0.02}, "change_eV": {"HSE06": -1.0, "r²SCAN": -0.98, "PBEsol": -0.92}, "parts_of_PBEsol's_change_eV": {"initial_state": -0.77, "final_state": -0.15}}], "near_atoms_angstrom": {"F236": [0.0, 0.0, 0.0], "Al38": [0.02, 1.36, -1.08], "Al13": [-1.01, -1.24, -0.81], "O96": [-0.44, -0.29, -2.29], "O57": [1.53, -1.42, 1.1], "O224": [-1.13, -1.93, 0.87], "Si162": [0.14, -1.57, 1.89], "O98": [-1.62, 1.97, -1.02], "O218": [-2.65, -0.52, -0.59], "O80": [-0.32, -0.34, 2.84], "O194": [-0.03, -2.6, -1.45], "Si132": [0.65, 2.91, 0.64], "O70": [1.28, 1.99, -2.16], "Al11": [2.77, -1.64, -0.03], "Al30": [0.9, -1.54, -2.72], "O60": [2.55, -1.48, -1.82], "Al4": [-3.01, -1.57, 0.91], "O208": [1.93, 3.68, -0.23]}, "PBEsol's initial-state changes of the near atoms' lines, with no hole, eV": {"Al38 2p": -0.25, "Al13 2p": -0.58, "O96 1s": -0.81, "O57 1s": -0.72, "O224 1s": -0.87, "Si162 2p": -0.53, "O98 1s": -0.54, "O218 1s": -0.62, "O80 1s": -0.48, "O194 1s": -0.44, "Si132 2p": -1.28, "O70 1s": -0.52, "Al11 2p": -0.44, "Al30 2p": -0.52, "O60 1s": -0.32, "Al4 2p": -0.69}}], "agreement_of_the_functionals_on_the_changes": {"margin": 0.1, "all methods": {"on_each_atom's_sign": {"agree": 6, "disagree": 0}, "on_each_pair's_order": {"agree": 15, "disagree": 0}}, "r²SCAN against HSE06": {"on_each_atom's_sign": {"agree": 6, "disagree": 0}, "on_each_pair's_order": {"agree": 15, "disagree": 0}, "mean_difference": -0.0117, "mean_absolute_difference_as_percent_of_the_mean_size": 1.3, "mean_absolute_difference_in_changes_between_atoms_as_percent_of_their_mean_size": 1.2}, "PBEsol against HSE06": {"on_each_atom's_sign": {"agree": 6, "disagree": 0}, "on_each_pair's_order": {"agree": 15, "disagree": 0}, "mean_difference": -0.00667, "mean_absolute_difference_as_percent_of_the_mean_size": 6.4, "mean_absolute_difference_in_changes_between_atoms_as_percent_of_their_mean_size": 6.9}}, "median minutes for one hole on 32 CPUs, with each functional starting from the last one's orbitals": {"PBEsol": 3.0, "r²SCAN": 3.2, "HSE06": 13.0}, "run_times": ["single points of the ground state in VASP, in PBEsol, then r²SCAN, then HSE06, 3 runs (235 atoms): 1,091 to 1,848 s each on 32 vCPUs (AMD EPYC).", "single points with a core hole in VASP, in PBEsol, then r²SCAN, then HSE06, 23 runs (235 atoms): 880 to 2,038 s each on 32 vCPUs (AMD EPYC, Intel Xeon)."]}